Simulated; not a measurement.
{"formula": "Sr2MgCu6Zn", "space_group": "C2/m", "property": "electric field gradients and quadrupole couplings", "method": {"name": "r²SCAN", "program": "dft", "known_error": "In our tests on 74 crystals, 83 quadrupole couplings of various elements lay typically 10% from the measured ones, and within 25% four times in five, though small ones can be far off."}, "notes": ["The gradients are for atoms at rest. Vzz is the tensor's principal value of largest size. A coupling is the size of eQVzz/h, for the isotope's tabulated quadrupole moment Q (Stone, IAEA, INDC(NDS)-0833, 2021). A site's number counts its element's sites in the structure's order."], "caution": "Some of these results are doubtful; see the notes after them.", "structure": {"cell": {"a": 12.535, "b": 4.962, "c": 8.663, "beta": 132.7}, "sites": [["Sr", "4i", 0.2405, 0, 0.7988], ["Mg", "2a", 0, 0, 0], ["Cu", "4i", 0.2491, 0, 0.4274], ["Cu", "8j", 0.0337, 0.2516, 0.2915], ["Zn", "2d", 0, 0.5, 0.5]], "relaxed_in": "r²SCAN", "starting_structure": "a calculated one from the Alexandria database"}, "values": {"sites": {"Sr": {"Vzz_1e21_V_per_m2": -1.85, "asymmetry": 0.92, "isotope": "87Sr", "quadrupole_coupling_size_MHz": 13.7, "highest_NQR_line_MHz": 2.11}, "Mg": {"Vzz_1e21_V_per_m2": -2.93, "asymmetry": 0.12, "isotope": "25Mg", "quadrupole_coupling_size_MHz": 14.1, "highest_NQR_line_MHz": 4.22}, "Cu1": {"Vzz_1e21_V_per_m2": -3.36, "asymmetry": 0.81, "Vzz_axis": "at 36° to its shortest bond (to Cu)", "isotope": "63Cu", "quadrupole_coupling_size_MHz": 17.9, "highest_NQR_line_MHz": 9.87}, "Cu2": {"Vzz_1e21_V_per_m2": -3.96, "asymmetry": 0.59, "Vzz_axis": "at 60° to its shortest bond (to Cu)", "isotope": "63Cu", "quadrupole_coupling_size_MHz": 21.1, "highest_NQR_line_MHz": 11.1}, "Zn": {"Vzz_1e21_V_per_m2": -7.53, "asymmetry": 0.04, "isotope": "67Zn", "quadrupole_coupling_size_MHz": 22.2, "highest_NQR_line_MHz": 6.66}}}, "ground_state": {"method": "r²SCAN", "program": "dft", "energy_above_hull_meV_per_atom": 85, "magnetic_order": "none"}, "notes_on_the_results": {"notes": ["By Löwdin's projections, Cu1's d orbitals hold 9.80 electrons, and dxy + dx²−y² − (dxz + dyz)/2 − dz² is +0.02, with z along the axis of Vzz; Cu2's d orbitals hold 9.80 electrons, and dxy + dx²−y² − (dxz + dyz)/2 − dz² is +0.03, with z along the axis of Vzz. These counts move charge from anions to cations, so they compare only between sites with like neighbours, and to about 0.03 electron. A positive imbalance makes Vzz more positive, but uneven p orbitals, which aren't counted, often outweigh it.", "At Sr, Mg and Zn, a coarser mesh of k-points may change the gradient by up to a quarter, or by 0.04 × 10²¹ V/m² where it is small.", "Where the asymmetry is near 1, Vzz's sign and axis say little."]}, "run_times": {"this_property": ["r²SCAN single point with electric field gradients, 2 runs (10 atoms): 28 s (1,080 k-points) and 84 s (2,304 k-points) on 16 vCPUs.", "r²SCAN single point (10 atoms, 480 k-points): 28 s on 16 vCPUs (Intel Xeon).", "Together these used 37 vCPU-minutes."]}}